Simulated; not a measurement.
{"material": "amorphous B₀.₆Ge₀.₄O₁.₇ on GaN", "family": "amorphous insulators on GaN and silicon carbide", "design": {"channel": "GaN", "host": "B", "guest": "Ge", "share": 0.4, "nitrogen": 0}, "what": "one periodic stack of amorphous B₀.₆Ge₀.₄O₁.₇ and GaN(0001), with two interfaces", "formula": "Ga120B28Ge19H18N120O89", "method": "Quenched from the melt with the learned potential PET-MAD, and partly relaxed in r²SCAN with the channel's inner planes held. The barriers use this stack's line-up, HSE06 edges for the channel, and dielectric-dependent PBE0 edges for the vibrating glass. The channel is two mirrored halves, whose backs are capped with hydrogen and face each other across a gap.", "check_against_measurements": {"summary": "Barriers for holes were compared with 18 photoemission values from three groups, mostly of simple oxides on GaN. A change of insulator within one group's values was 0.63 eV off, against 1.03 eV for predicting no change, but among the metal oxides alone it was hardly better than predicting no change. Barriers for electrons failed the same check (1.6 eV off, no better than no change), and oxynitrides, the interface's own dipole and the other properties are unchecked.", "properties": {"barrier for holes": {"bar": "missed, with an error in a change of 0.63 eV, where 0.5 was allowed and predicting no change gives 1.03", "least_change_taken_as_resolved": "0.65 eV"}}, "failed": {"barrier for electrons": "an error in a change of 1.63 eV, against a bar of 0.50 and 1.60 for predicting no change"}}, "known_limit": "Against 12 measured cases on GaN and SiC, ten of this method's conduction edges were within about 0.8 eV, as often high as low. MgO's was about 3 eV too low, and that of an oxide of Al and Ti 1.5 eV too high. So a change in the barrier for electrons between insulators was no better than predicting none.", "caveats": ["By our own rule, a cell is partly crystallised if its cations' strongest Bragg peak is over half a perfect crystal's. Glassy ones have 0.15 to 0.4 of it, and some lie between.", "The hybrid's gaps of these glasses can miss those of real films by about 2 eV either way. Silica's is 9.9 eV against a measured 8.9 (Afanas'ev and Stesmans, 2000), and MgO's barriers on GaN are 2.3 eV for holes and 0.1 for electrons, against a measured 1.2 and 2.8 (Supardan and colleagues, 2019)."], "quench_ps": 13.8, "partly_crystallised": false, "strongest_bragg_peak_of_the_cations": 0.209, "barriers_ev": {"electrons": 2.927, "holes": 2.46}, "r2scan_gap_at_one_k_point_ev": 2.425, "largest_force_left_ev_angstrom": 0.064, "structure_from_learned_potential": {"lattice_angstrom": [[9.567, 5.524, 0.0], [-9.567, 5.524, 0.0], [0.0, 0.0, 48.641]], "sites_fractional": [["Ga", 0.9989, 0.5023, 0.5763], ["Ga", 0.1673, 0.8338, 0.577], ["Ga", 0.9929, 0.9972, 0.5753], ["Ga", 0.1688, 0.3364, 0.5708], ["Ga", 0.331, 0.6654, 0.5757], ["Ga", 0.3329, 0.1686, 0.5786], ["Ga", 0.5008, 0.5036, 0.5764], ["Ga", 0.663, 0.8334, 0.5771], ["Ga", 0.5035, 0.0068, 0.5772], ["Ga", 0.6728, 0.3354, 0.5759], ["Ga", 0.8194, 0.6552, 0.5779], ["Ga", 0.8317, 0.1635, 0.5764], ["N", 0.1647, 0.6687, 0.5633], ["N", 0.3327, 0.0023, 0.5643], ["N", 0.1652, 0.1664, 0.5632], ["N", 0.3355, 0.5003, 0.562], ["N", 0.4954, 0.8351, 0.5641], ["N", 0.5011, 0.3323, 0.5651], ["N", 0.6644, 0.6696, 0.5627], ["N", 0.8294, 0.9981, 0.563], ["N", 0.669, 0.169, 0.5617], ["N", 0.8331, 0.5003, 0.5621], ["N", 0.9942, 0.8263, 0.5653], ["N", 0.0001, 0.3336, 0.5641], ["Ga", 0.1662, 0.6673, 0.5234], ["Ga", 0.3338, 0.0005, 0.524], ["Ga", 0.167, 0.1655, 0.5229], ["Ga", 0.3352, 0.5012, 0.5222], ["Ga", 0.4999, 0.8343, 0.5238], ["Ga", 0.5003, 0.3327, 0.5242], ["Ga", 0.6671, 0.6676, 0.5233], ["Ga", 0.8323, 0.9995, 0.5232], ["Ga", 0.6667, 0.167, 0.5228], ["Ga", 0.8328, 0.5001, 0.523], ["Ga", 0.9987, 0.8309, 0.5242], ["Ga", 0.9983, 0.3331, 0.523], ["N", 0.0, 0.5, 0.5103], ["N", 0.1667, 0.8333, 0.5103], ["N", 0.0, 0.0, 0.5103], ["N", 0.1667, 0.3333, 0.5103], ["N", 0.3333, 0.6667, 0.5103], ["N", 0.3333, 0.1667, 0.5103], ["N", 0.5, 0.5, 0.5103], ["N", 0.6667, 0.8333, 0.5103], ["N", 0.5, 0.0, 0.5103], ["N", 0.6667, 0.3333, 0.5103], ["N", 0.8333, 0.6667, 0.5103], ["N", 0.8333, 0.1667, 0.5103], ["Ga", 0.0, 0.5, 0.47], ["Ga", 0.1667, 0.8333, 0.47], ["Ga", 0.0, 0.0, 0.47], ["Ga", 0.1667, 0.3333, 0.47], ["Ga", 0.3333, 0.6667, 0.47], ["Ga", 0.3333, 0.1667, 0.47], ["Ga", 0.5, 0.5, 0.47], ["Ga", 0.6667, 0.8333, 0.47], ["Ga", 0.5, 0.0, 0.47], ["Ga", 0.6667, 0.3333, 0.47], ["Ga", 0.8333, 0.6667, 0.47], ["Ga", 0.8333, 0.1667, 0.47], ["N", 0.1667, 0.6667, 0.4569], ["N", 0.3333, 1.0, 0.4569], ["N", 0.1667, 0.1667, 0.4569], ["N", 0.3333, 0.5, 0.4569], ["N", 0.5, 0.8333, 0.4569], ["N", 0.5, 0.3333, 0.4569], ["N", 0.6667, 0.6667, 0.4569], ["N", 0.8333, 1.0, 0.4569], ["N", 0.6667, 0.1667, 0.4569], ["N", 0.8333, 0.5, 0.4569], ["N", 0.0, 0.8333, 0.4569], ["N", 1.0, 0.3333, 0.4569], ["Ga", 0.1667, 0.6667, 0.4166], ["Ga", 0.3333, 1.0, 0.4166], ["Ga", 0.1667, 0.1667, 0.4166], ["Ga", 0.3333, 0.5, 0.4166], ["Ga", 0.5, 0.8333, 0.4166], ["Ga", 0.5, 0.3333, 0.4166], ["Ga", 0.6667, 0.6667, 0.4166], ["Ga", 0.8333, 1.0, 0.4166], ["Ga", 0.6667, 0.1667, 0.4166], ["Ga", 0.8333, 0.5, 0.4166], ["Ga", 0.0, 0.8333, 0.4166], ["Ga", 1.0, 0.3333, 0.4166], ["N", 0.0, 0.5, 0.4035], ["N", 0.1667, 0.8333, 0.4035], ["N", 0.0, 0.0, 0.4035], ["N", 0.1667, 0.3333, 0.4035], ["N", 0.3333, 0.6667, 0.4035], ["N", 0.3333, 0.1667, 0.4035], ["N", 0.5, 0.5, 0.4035], ["N", 0.6667, 0.8333, 0.4035], ["N", 0.5, 0.0, 0.4035], ["N", 0.6667, 0.3333, 0.4035], ["N", 0.8333, 0.6667, 0.4035], ["N", 0.8333, 0.1667, 0.4035], ["Ga", 0.0, 0.5, 0.3633], ["Ga", 0.1667, 0.8333, 0.3633], ["Ga", 0.0, 0.0, 0.3633], ["Ga", 0.1667, 0.3333, 0.3633], ["Ga", 0.3333, 0.6667, 0.3633], ["Ga", 0.3333, 0.1667, 0.3633], ["Ga", 0.5, 0.5, 0.3633], ["Ga", 0.6667, 0.8333, 0.3633], ["Ga", 0.5, 0.0, 0.3633], ["Ga", 0.6667, 0.3333, 0.3633], ["Ga", 0.8333, 0.6667, 0.3633], ["Ga", 0.8333, 0.1667, 0.3633], ["N", 0.1667, 0.6667, 0.3501], ["N", 0.3333, 1.0, 0.3501], ["N", 0.1667, 0.1667, 0.3501], ["N", 0.3333, 0.5, 0.3501], ["N", 0.5, 0.8333, 0.3501], ["N", 0.5, 0.3333, 0.3501], ["N", 0.6667, 0.6667, 0.3501], ["N", 0.8333, 1.0, 0.3501], ["N", 0.6667, 0.1667, 0.3501], ["N", 0.8333, 0.5, 0.3501], ["N", 0.0, 0.8333, 0.3501], ["N", 1.0, 0.3333, 0.3501], ["H", 0.3333, 1.0, 0.3291], ["H", 0.1667, 0.1667, 0.3291], ["H", 0.3333, 0.5, 0.3291], ["H", 0.5, 0.8333, 0.3291], ["H", 0.6667, 0.6667, 0.3291], ["H", 0.6667, 0.1667, 0.3291], ["H", 0.8333, 0.5, 0.3291], ["H", 0.0, 0.8333, 0.3291], ["H", 1.0, 0.3333, 0.3291], ["Ga", 0.9974, 0.5005, 0.9986], ["Ga", 0.1682, 0.8327, 0.0043], ["Ga", 0.0194, 0.0039, 0.0021], ["Ga", 0.1701, 0.3381, 0.9998], ["Ga", 0.3357, 0.6671, 0.0012], ["Ga", 0.3238, 0.1626, 0.9988], ["Ga", 0.5014, 0.508, 0.001], ["Ga", 0.6724, 0.8455, 0.9996], ["Ga", 0.499, 0.0008, 0.9989], ["Ga", 0.6664, 0.3314, 0.9992], ["Ga", 0.8334, 0.6682, 0.9986], ["Ga", 0.8251, 0.1501, 0.0003], ["N", 0.1654, 0.6637, 0.0143], ["N", 0.3358, 0.004, 0.0133], ["N", 0.1717, 0.1764, 0.015], ["N", 0.3321, 0.502, 0.0147], ["N", 0.5021, 0.8364, 0.0132], ["N", 0.497, 0.3322, 0.0114], ["N", 0.6709, 0.6757, 0.0124], ["N", 0.8485, 0.0001, 0.0139], ["N", 0.6677, 0.1647, 0.013], ["N", 0.8316, 0.5009, 0.0124], ["N", 0.9994, 0.8299, 0.0143], ["N", 0.9938, 0.3281, 0.0102], ["Ga", 0.1664, 0.6653, 0.0539], ["Ga", 0.3349, 0.0018, 0.0535], ["Ga", 0.168, 0.1685, 0.0542], ["Ga", 0.3329, 0.5001, 0.0539], ["Ga", 0.5003, 0.8337, 0.0532], ["Ga", 0.4993, 0.3328, 0.0525], ["Ga", 0.6679, 0.6685, 0.0529], ["Ga", 0.8354, 1.0, 0.0538], ["Ga", 0.6668, 0.1666, 0.0531], ["Ga", 0.8334, 0.5005, 0.0527], ["Ga", 0.9987, 0.8322, 0.054], ["Ga", 0.9994, 0.3328, 0.0522], ["N", 0.0, 0.5, 0.0666], ["N", 0.1667, 0.8333, 0.0666], ["N", 0.0, 0.0, 0.0666], ["N", 0.1667, 0.3333, 0.0666], ["N", 0.3333, 0.6667, 0.0666], ["N", 0.3333, 0.1667, 0.0666], ["N", 0.5, 0.5, 0.0666], ["N", 0.6667, 0.8333, 0.0666], ["N", 0.5, 0.0, 0.0666], ["N", 0.6667, 0.3333, 0.0666], ["N", 0.8333, 0.6667, 0.0666], ["N", 0.8333, 0.1667, 0.0666], ["Ga", 0.0, 0.5, 0.1068], ["Ga", 0.1667, 0.8333, 0.1068], ["Ga", 0.0, 0.0, 0.1068], ["Ga", 0.1667, 0.3333, 0.1068], ["Ga", 0.3333, 0.6667, 0.1068], ["Ga", 0.3333, 0.1667, 0.1068], ["Ga", 0.5, 0.5, 0.1068], ["Ga", 0.6667, 0.8333, 0.1068], ["Ga", 0.5, 0.0, 0.1068], ["Ga", 0.6667, 0.3333, 0.1068], ["Ga", 0.8333, 0.6667, 0.1068], ["Ga", 0.8333, 0.1667, 0.1068], ["N", 0.1667, 0.6667, 0.12], ["N", 0.3333, 1.0, 0.12], ["N", 0.1667, 0.1667, 0.12], ["N", 0.3333, 0.5, 0.12], ["N", 0.5, 0.8333, 0.12], ["N", 0.5, 0.3333, 0.12], ["N", 0.6667, 0.6667, 0.12], ["N", 0.8333, 1.0, 0.12], ["N", 0.6667, 0.1667, 0.12], ["N", 0.8333, 0.5, 0.12], ["N", 0.0, 0.8333, 0.12], ["N", 1.0, 0.3333, 0.12], ["Ga", 0.1667, 0.6667, 0.1602], ["Ga", 0.3333, 1.0, 0.1602], ["Ga", 0.1667, 0.1667, 0.1602], ["Ga", 0.3333, 0.5, 0.1602], ["Ga", 0.5, 0.8333, 0.1602], ["Ga", 0.5, 0.3333, 0.1602], ["Ga", 0.6667, 0.6667, 0.1602], ["Ga", 0.8333, 1.0, 0.1602], ["Ga", 0.6667, 0.1667, 0.1602], ["Ga", 0.8333, 0.5, 0.1602], ["Ga", 0.0, 0.8333, 0.1602], ["Ga", 1.0, 0.3333, 0.1602], ["N", 0.0, 0.5, 0.1733], ["N", 0.1667, 0.8333, 0.1733], ["N", 0.0, 0.0, 0.1733], ["N", 0.1667, 0.3333, 0.1733], ["N", 0.3333, 0.6667, 0.1733], ["N", 0.3333, 0.1667, 0.1733], ["N", 0.5, 0.5, 0.1733], ["N", 0.6667, 0.8333, 0.1733], ["N", 0.5, 0.0, 0.1733], ["N", 0.6667, 0.3333, 0.1733], ["N", 0.8333, 0.6667, 0.1733], ["N", 0.8333, 0.1667, 0.1733], ["Ga", 0.0, 0.5, 0.2136], ["Ga", 0.1667, 0.8333, 0.2136], ["Ga", 0.0, 0.0, 0.2136], ["Ga", 0.1667, 0.3333, 0.2136], ["Ga", 0.3333, 0.6667, 0.2136], ["Ga", 0.3333, 0.1667, 0.2136], ["Ga", 0.5, 0.5, 0.2136], ["Ga", 0.6667, 0.8333, 0.2136], ["Ga", 0.5, 0.0, 0.2136], ["Ga", 0.6667, 0.3333, 0.2136], ["Ga", 0.8333, 0.6667, 0.2136], ["Ga", 0.8333, 0.1667, 0.2136], ["N", 0.1667, 0.6667, 0.2267], ["N", 0.3333, 1.0, 0.2267], ["N", 0.1667, 0.1667, 0.2267], ["N", 0.3333, 0.5, 0.2267], ["N", 0.5, 0.8333, 0.2267], ["N", 0.5, 0.3333, 0.2267], ["N", 0.6667, 0.6667, 0.2267], ["N", 0.8333, 1.0, 0.2267], ["N", 0.6667, 0.1667, 0.2267], ["N", 0.8333, 0.5, 0.2267], ["N", 0.0, 0.8333, 0.2267], ["N", 1.0, 0.3333, 0.2267], ["H", 0.3333, 1.0, 0.2477], ["H", 0.1667, 0.1667, 0.2477], ["H", 0.3333, 0.5, 0.2477], ["H", 0.5, 0.8333, 0.2477], ["H", 0.6667, 0.6667, 0.2477], ["H", 0.6667, 0.1667, 0.2477], ["H", 0.8333, 0.5, 0.2477], ["H", 0.0, 0.8333, 0.2477], ["H", 1.0, 0.3333, 0.2477], ["O", 0.07, 0.5227, 0.8684], ["B", 0.8706, 0.5167, 0.6769], ["O", 0.6314, 0.5752, 0.7003], ["B", 0.3334, 0.7349, 0.8148], ["O", 0.0537, 0.4491, 0.8228], ["O", 0.7469, 0.5691, 0.6116], ["O", 0.8503, 0.435, 0.6547], ["B", 0.1032, 0.8708, 0.7186], ["B", 0.6476, 0.831, 0.7367], ["B", 0.4869, 0.4261, 0.836], ["O", 0.3253, 0.1215, 0.8732], ["Ge", 0.2459, 0.9418, 0.8666], ["O", 0.6995, 0.0365, 0.7879], ["B", 0.5855, 0.1828, 0.699], ["O", 0.6127, 0.8441, 0.7101], ["Ge", 0.1395, 0.8008, 0.804], ["B", 0.6521, 0.6264, 0.8074], ["Ge", 0.1758, 0.6771, 0.951], ["Ge", 0.8071, 0.2039, 0.8019], ["O", 0.9263, 0.4882, 0.6994], ["O", 0.7791, 0.3421, 0.7924], ["B", 0.7012, 0.9563, 0.6941], ["O", 0.7907, 0.1751, 0.8374], ["O", 0.2543, 0.6617, 0.8374], ["B", 0.0817, 0.3538, 0.8113], ["B", 0.8019, 0.1813, 0.7193], ["Ge", 0.0043, 0.5825, 0.7293], ["O", 0.9851, 0.0233, 0.7591], ["O", 0.5349, 0.4088, 0.8607], ["O", 0.1084, 0.9303, 0.9273], ["Ge", 0.6147, 0.7999, 0.6477], ["O", 0.5927, 0.2463, 0.6742], ["O", 0.5767, 0.2652, 0.9061], ["O", 0.105, 0.9313, 0.6587], ["B", 0.1285, 0.5464, 0.8429], ["O", 0.4908, 0.0204, 0.9615], ["O", 0.3733, 0.897, 0.8754], ["O", 0.9823, 0.2507, 0.7954], ["O", 0.168, 0.8301, 0.965], ["O", 0.3234, 0.6831, 0.964], ["O", 0.8991, 0.2573, 0.7392], ["Ge", 0.202, 0.8444, 0.6537], ["Ge", 0.079, 0.354, 0.7334], ["B", 0.0405, 0.4265, 0.8889], ["O", 0.1531, 0.033, 0.9719], ["O", 0.3666, 0.4489, 0.9129], ["Ge", 0.504, 0.2469, 0.8734], ["B", 0.6171, 0.5048, 0.624], ["O", 0.5333, 0.8719, 0.9186], ["B", 0.5347, 0.3254, 0.6663], ["O", 0.7737, 0.8436, 0.742], ["O", 0.5522, 0.8015, 0.7572], ["O", 0.5972, 0.2003, 0.8504], ["O", 0.3625, 0.6311, 0.8887], ["O", 0.4621, 0.0944, 0.7114], ["B", 0.3038, 0.2981, 0.7484], ["O", 0.293, 0.1786, 0.7587], ["O", 0.9125, 0.7082, 0.9144], ["O", 0.1484, 0.4185, 0.9011], ["O", 0.4282, 0.392, 0.7367], ["O", 0.6959, 0.5321, 0.9291], ["Ge", 0.2718, 0.607, 0.6434], ["Ge", 0.3604, 0.4089, 0.9476], ["B", 0.2916, 0.5016, 0.9006], ["O", 0.1863, 0.4385, 0.657], ["Ge", 0.8449, 0.5233, 0.7888], ["O", 0.887, 0.5711, 0.7543], ["O", 0.219, 0.9915, 0.7107], ["O", 0.9672, 0.4985, 0.6127], ["O", 0.1968, 0.3339, 0.9628], ["O", 0.1158, 0.7541, 0.7185], ["O", 0.9817, 0.6458, 0.81], ["O", 0.692, 0.9564, 0.6665], ["O", 0.601, 0.4241, 0.6469], ["O", 0.1571, 0.1341, 0.8084], ["B", 0.0347, 0.8247, 0.9083], ["O", 0.8386, 0.6221, 0.677], ["O", 0.7644, 0.1564, 0.9295], ["B", 0.3389, 0.0094, 0.6987], ["O", 0.1163, 0.5241, 0.7411], ["O", 0.2619, 0.5845, 0.6086], ["O", 0.7119, 0.1292, 0.8826], ["O", 0.7143, 0.9797, 0.97], ["O", 0.2919, 0.1624, 0.6158], ["B", 0.6832, 0.1678, 0.6158], ["O", 0.4237, 0.2878, 0.95], ["Ge", 0.1395, 0.0609, 0.7761], ["O", 0.1934, 0.3218, 0.7524], ["Ge", 0.4552, 0.4531, 0.7031], ["O", 0.4927, 0.5505, 0.9653], ["O", 0.6887, 0.3239, 0.9624], ["O", 0.1252, 0.8962, 0.7771], ["Ge", 0.3752, 0.7855, 0.9005], ["O", 0.5025, 0.5034, 0.6136], ["O", 0.7927, 0.1464, 0.6133], ["B", 0.8205, 0.6467, 0.9363], ["O", 0.02, 0.5365, 0.9612], ["O", 0.8055, 0.0725, 0.7072], ["O", 0.1896, 0.8757, 0.616], ["O", 0.2069, 0.9144, 0.8318], ["O", 0.2093, 0.3675, 0.817], ["O", 0.9795, 0.8635, 0.7247], ["B", 0.722, 0.6362, 0.6783], ["O", 0.7025, 0.7651, 0.8006], ["B", 0.1403, 0.9318, 0.9538], ["Ge", 0.141, 0.0138, 0.6264], ["Ge", 0.611, 0.852, 0.7912], ["O", 0.7063, 0.5492, 0.7965], ["O", 0.4375, 0.7176, 0.6562], ["O", 0.4735, 0.786, 0.815], ["Ge", 0.5984, 0.3548, 0.9371], ["O", 0.7042, 0.7143, 0.6589], ["O", 0.2704, 0.7645, 0.7936], ["O", 0.1642, 0.6747, 0.6554], ["O", 0.5452, 0.0733, 0.6129], ["O", 0.096, 0.3223, 0.6987], ["B", 0.2058, 0.4205, 0.6839], ["O", 0.6377, 0.8261, 0.6133], ["O", 0.2113, 0.7277, 0.917], ["O", 0.0819, 0.8452, 0.8819], ["O", 0.3466, 0.9479, 0.6744], ["O", 0.7044, 0.2167, 0.713], ["O", 0.3831, 0.3084, 0.8231], ["B", 0.8498, 0.4264, 0.6271], ["O", 0.541, 0.5573, 0.825], ["O", 0.3336, 0.5056, 0.6964], ["O", 0.4219, 0.3145, 0.6808], ["O", 0.856, 0.7059, 0.9618], ["O", 0.908, 0.3397, 0.8979], ["B", 0.6994, 0.1699, 0.8566], ["B", 0.25, 0.2691, 0.8157], ["B", 0.7963, 0.2091, 0.9034], ["O", 0.9907, 0.9966, 0.6128], ["Ge", 0.6179, 0.0057, 0.9429], ["B", 0.9151, 0.9123, 0.7416], ["O", 0.7202, 0.3147, 0.6143]]}, "structure_after_r2scan": {"lattice_angstrom": [[9.567, 5.524, 0.0], [-9.567, 5.524, 0.0], [0.0, 0.0, 48.641]], "sites_fractional": [["Ga", 0.9984, 0.5001, 0.5767], ["Ga", 0.1673, 0.8316, 0.5774], ["Ga", 0.9927, 0.9946, 0.5756], ["Ga", 0.1685, 0.3345, 0.5714], ["Ga", 0.3305, 0.6625, 0.5766], ["Ga", 0.332, 0.1667, 0.5788], ["Ga", 0.5006, 0.5011, 0.5773], ["Ga", 0.663, 0.8311, 0.5776], ["Ga", 0.5023, 0.0048, 0.5772], ["Ga", 0.6727, 0.3334, 0.5763], ["Ga", 0.8174, 0.6514, 0.5786], ["Ga", 0.8316, 0.1612, 0.5762], ["N", 0.1651, 0.6665, 0.5638], ["N", 0.332, 0.0004, 0.5644], ["N", 0.1645, 0.1646, 0.5633], ["N", 0.3356, 0.4987, 0.5625], ["N", 0.4954, 0.8329, 0.5647], ["N", 0.5008, 0.3302, 0.5652], ["N", 0.6637, 0.6666, 0.5631], ["N", 0.8291, 0.9955, 0.5631], ["N", 0.6684, 0.1669, 0.5618], ["N", 0.8328, 0.4983, 0.5623], ["N", 0.9938, 0.8235, 0.5656], ["N", 0.9996, 0.3318, 0.5641], ["Ga", 0.1663, 0.6671, 0.5237], ["Ga", 0.3337, 0.0003, 0.5241], ["Ga", 0.1669, 0.1655, 0.523], ["Ga", 0.3354, 0.5011, 0.5226], ["Ga", 0.4998, 0.8339, 0.5242], ["Ga", 0.5003, 0.3326, 0.5244], ["Ga", 0.667, 0.6671, 0.5237], ["Ga", 0.8321, 0.999, 0.5233], ["Ga", 0.6665, 0.1669, 0.5229], ["Ga", 0.8328, 0.5001, 0.5232], ["Ga", 0.9985, 0.8302, 0.5245], ["Ga", 0.9985, 0.3331, 0.5232], ["N", 0.0, 0.5, 0.5103], ["N", 0.1667, 0.8333, 0.5103], ["N", 0.0, 0.0, 0.5103], ["N", 0.1667, 0.3333, 0.5103], ["N", 0.3333, 0.6667, 0.5103], ["N", 0.3333, 0.1667, 0.5103], ["N", 0.5, 0.5, 0.5103], ["N", 0.6667, 0.8333, 0.5103], ["N", 0.5, 0.0, 0.5103], ["N", 0.6667, 0.3333, 0.5103], ["N", 0.8333, 0.6667, 0.5103], ["N", 0.8333, 0.1667, 0.5103], ["Ga", 0.0, 0.5, 0.47], ["Ga", 0.1667, 0.8333, 0.47], ["Ga", 0.0, 0.0, 0.47], ["Ga", 0.1667, 0.3333, 0.47], ["Ga", 0.3333, 0.6667, 0.47], ["Ga", 0.3333, 0.1667, 0.47], ["Ga", 0.5, 0.5, 0.47], ["Ga", 0.6667, 0.8333, 0.47], ["Ga", 0.5, 0.0, 0.47], ["Ga", 0.6667, 0.3333, 0.47], ["Ga", 0.8333, 0.6667, 0.47], ["Ga", 0.8333, 0.1667, 0.47], ["N", 0.1667, 0.6667, 0.4569], ["N", 0.3333, 1.0, 0.4569], ["N", 0.1667, 0.1667, 0.4569], ["N", 0.3333, 0.5, 0.4569], ["N", 0.5, 0.8333, 0.4569], ["N", 0.5, 0.3333, 0.4569], ["N", 0.6667, 0.6667, 0.4569], ["N", 0.8333, 1.0, 0.4569], ["N", 0.6667, 0.1667, 0.4569], ["N", 0.8333, 0.5, 0.4569], ["N", 0.0, 0.8333, 0.4569], ["N", 1.0, 0.3333, 0.4569], ["Ga", 0.1667, 0.6667, 0.4166], ["Ga", 0.3333, 1.0, 0.4166], ["Ga", 0.1667, 0.1667, 0.4166], ["Ga", 0.3333, 0.5, 0.4166], ["Ga", 0.5, 0.8333, 0.4166], ["Ga", 0.5, 0.3333, 0.4166], ["Ga", 0.6667, 0.6667, 0.4166], ["Ga", 0.8333, 1.0, 0.4166], ["Ga", 0.6667, 0.1667, 0.4166], ["Ga", 0.8333, 0.5, 0.4166], ["Ga", 0.0, 0.8333, 0.4166], ["Ga", 1.0, 0.3333, 0.4166], ["N", 0.0, 0.5, 0.4035], ["N", 0.1667, 0.8333, 0.4035], ["N", 0.0, 0.0, 0.4035], ["N", 0.1667, 0.3333, 0.4035], ["N", 0.3333, 0.6667, 0.4035], ["N", 0.3333, 0.1667, 0.4035], ["N", 0.5, 0.5, 0.4035], ["N", 0.6667, 0.8333, 0.4035], ["N", 0.5, 0.0, 0.4035], ["N", 0.6667, 0.3333, 0.4035], ["N", 0.8333, 0.6667, 0.4035], ["N", 0.8333, 0.1667, 0.4035], ["Ga", 0.0, 0.5, 0.3633], ["Ga", 0.1667, 0.8333, 0.3633], ["Ga", 0.0, 0.0, 0.3633], ["Ga", 0.1667, 0.3333, 0.3633], ["Ga", 0.3333, 0.6667, 0.3633], ["Ga", 0.3333, 0.1667, 0.3633], ["Ga", 0.5, 0.5, 0.3633], ["Ga", 0.6667, 0.8333, 0.3633], ["Ga", 0.5, 0.0, 0.3633], ["Ga", 0.6667, 0.3333, 0.3633], ["Ga", 0.8333, 0.6667, 0.3633], ["Ga", 0.8333, 0.1667, 0.3633], ["N", 0.1667, 0.6667, 0.3501], ["N", 0.3333, 1.0, 0.3501], ["N", 0.1667, 0.1667, 0.3501], ["N", 0.3333, 0.5, 0.3501], ["N", 0.5, 0.8333, 0.3501], ["N", 0.5, 0.3333, 0.3501], ["N", 0.6667, 0.6667, 0.3501], ["N", 0.8333, 1.0, 0.3501], ["N", 0.6667, 0.1667, 0.3501], ["N", 0.8333, 0.5, 0.3501], ["N", 0.0, 0.8333, 0.3501], ["N", 1.0, 0.3333, 0.3501], ["H", 0.3333, 1.0, 0.3291], ["H", 0.1667, 0.1667, 0.3291], ["H", 0.3333, 0.5, 0.3291], ["H", 0.5, 0.8333, 0.3291], ["H", 0.6667, 0.6667, 0.3291], ["H", 0.6667, 0.1667, 0.3291], ["H", 0.8333, 0.5, 0.3291], ["H", 0.0, 0.8333, 0.3291], ["H", 1.0, 0.3333, 0.3291], ["Ga", 0.0001, 0.5044, 0.9997], ["Ga", 0.1666, 0.8368, 0.0027], ["Ga", 0.0126, 0.0012, 0.9998], ["Ga", 0.1692, 0.3373, 0.0007], ["Ga", 0.335, 0.6685, 0.0011], ["Ga", 0.3387, 0.1768, 0.9977], ["Ga", 0.5012, 0.5083, 0.0012], ["Ga", 0.6672, 0.8374, 0.998], ["Ga", 0.5005, 0.9986, 0.9983], ["Ga", 0.668, 0.3324, 0.0002], ["Ga", 0.8307, 0.665, 0.9983], ["Ga", 0.8346, 0.1661, 0.0051], ["N", 0.167, 0.6698, 0.0143], ["N", 0.337, 0.0083, 0.0115], ["N", 0.1731, 0.1717, 0.0133], ["N", 0.3319, 0.5027, 0.0149], ["N", 0.5023, 0.8357, 0.0135], ["N", 0.5034, 0.3386, 0.0129], ["N", 0.6703, 0.6738, 0.0126], ["N", 0.8428, 0.0022, 0.0122], ["N", 0.6672, 0.1642, 0.0136], ["N", 0.8325, 0.5002, 0.0128], ["N", 0.9962, 0.8291, 0.014], ["N", 0.0003, 0.3361, 0.0126], ["Ga", 0.167, 0.6669, 0.0537], ["Ga", 0.3347, 0.0024, 0.0526], ["Ga", 0.1683, 0.1673, 0.0531], ["Ga", 0.3333, 0.5007, 0.054], ["Ga", 0.5005, 0.8336, 0.0531], ["Ga", 0.4999, 0.3338, 0.053], ["Ga", 0.6677, 0.6681, 0.0528], ["Ga", 0.8345, 0.9984, 0.0532], ["Ga", 0.6654, 0.166, 0.0538], ["Ga", 0.8333, 0.5008, 0.0529], ["Ga", 0.9984, 0.8319, 0.0535], ["Ga", 0.0014, 0.3352, 0.0536], ["N", 0.0, 0.5, 0.0666], ["N", 0.1667, 0.8333, 0.0666], ["N", 0.0, 0.0, 0.0666], ["N", 0.1667, 0.3333, 0.0666], ["N", 0.3333, 0.6667, 0.0666], ["N", 0.3333, 0.1667, 0.0666], ["N", 0.5, 0.5, 0.0666], ["N", 0.6667, 0.8333, 0.0666], ["N", 0.5, 0.0, 0.0666], ["N", 0.6667, 0.3333, 0.0666], ["N", 0.8333, 0.6667, 0.0666], ["N", 0.8333, 0.1667, 0.0666], ["Ga", 0.0, 0.5, 0.1068], ["Ga", 0.1667, 0.8333, 0.1068], ["Ga", 0.0, 0.0, 0.1068], ["Ga", 0.1667, 0.3333, 0.1068], ["Ga", 0.3333, 0.6667, 0.1068], ["Ga", 0.3333, 0.1667, 0.1068], ["Ga", 0.5, 0.5, 0.1068], ["Ga", 0.6667, 0.8333, 0.1068], ["Ga", 0.5, 0.0, 0.1068], ["Ga", 0.6667, 0.3333, 0.1068], ["Ga", 0.8333, 0.6667, 0.1068], ["Ga", 0.8333, 0.1667, 0.1068], ["N", 0.1667, 0.6667, 0.12], ["N", 0.3333, 1.0, 0.12], ["N", 0.1667, 0.1667, 0.12], ["N", 0.3333, 0.5, 0.12], ["N", 0.5, 0.8333, 0.12], ["N", 0.5, 0.3333, 0.12], ["N", 0.6667, 0.6667, 0.12], ["N", 0.8333, 1.0, 0.12], ["N", 0.6667, 0.1667, 0.12], ["N", 0.8333, 0.5, 0.12], ["N", 0.0, 0.8333, 0.12], ["N", 1.0, 0.3333, 0.12], ["Ga", 0.1667, 0.6667, 0.1602], ["Ga", 0.3333, 1.0, 0.1602], ["Ga", 0.1667, 0.1667, 0.1602], ["Ga", 0.3333, 0.5, 0.1602], ["Ga", 0.5, 0.8333, 0.1602], ["Ga", 0.5, 0.3333, 0.1602], ["Ga", 0.6667, 0.6667, 0.1602], ["Ga", 0.8333, 1.0, 0.1602], ["Ga", 0.6667, 0.1667, 0.1602], ["Ga", 0.8333, 0.5, 0.1602], ["Ga", 0.0, 0.8333, 0.1602], ["Ga", 1.0, 0.3333, 0.1602], ["N", 0.0, 0.5, 0.1733], ["N", 0.1667, 0.8333, 0.1733], ["N", 0.0, 0.0, 0.1733], ["N", 0.1667, 0.3333, 0.1733], ["N", 0.3333, 0.6667, 0.1733], ["N", 0.3333, 0.1667, 0.1733], ["N", 0.5, 0.5, 0.1733], ["N", 0.6667, 0.8333, 0.1733], ["N", 0.5, 0.0, 0.1733], ["N", 0.6667, 0.3333, 0.1733], ["N", 0.8333, 0.6667, 0.1733], ["N", 0.8333, 0.1667, 0.1733], ["Ga", 0.0, 0.5, 0.2136], ["Ga", 0.1667, 0.8333, 0.2136], ["Ga", 0.0, 0.0, 0.2136], ["Ga", 0.1667, 0.3333, 0.2136], ["Ga", 0.3333, 0.6667, 0.2136], ["Ga", 0.3333, 0.1667, 0.2136], ["Ga", 0.5, 0.5, 0.2136], ["Ga", 0.6667, 0.8333, 0.2136], ["Ga", 0.5, 0.0, 0.2136], ["Ga", 0.6667, 0.3333, 0.2136], ["Ga", 0.8333, 0.6667, 0.2136], ["Ga", 0.8333, 0.1667, 0.2136], ["N", 0.1667, 0.6667, 0.2267], ["N", 0.3333, 1.0, 0.2267], ["N", 0.1667, 0.1667, 0.2267], ["N", 0.3333, 0.5, 0.2267], ["N", 0.5, 0.8333, 0.2267], ["N", 0.5, 0.3333, 0.2267], ["N", 0.6667, 0.6667, 0.2267], ["N", 0.8333, 1.0, 0.2267], ["N", 0.6667, 0.1667, 0.2267], ["N", 0.8333, 0.5, 0.2267], ["N", 0.0, 0.8333, 0.2267], ["N", 1.0, 0.3333, 0.2267], ["H", 0.3333, 1.0, 0.2477], ["H", 0.1667, 0.1667, 0.2477], ["H", 0.3333, 0.5, 0.2477], ["H", 0.5, 0.8333, 0.2477], ["H", 0.6667, 0.6667, 0.2477], ["H", 0.6667, 0.1667, 0.2477], ["H", 0.8333, 0.5, 0.2477], ["H", 0.0, 0.8333, 0.2477], ["H", 1.0, 0.3333, 0.2477], ["O", 0.0556, 0.4928, 0.87], ["B", 0.861, 0.4962, 0.6784], ["O", 0.6231, 0.5727, 0.7028], ["B", 0.3104, 0.6957, 0.814], ["O", 0.0308, 0.4091, 0.825], ["O", 0.7399, 0.5568, 0.6118], ["O", 0.8477, 0.4253, 0.6549], ["B", 0.085, 0.8452, 0.7195], ["B", 0.6391, 0.8321, 0.7353], ["B", 0.4635, 0.3915, 0.8375], ["O", 0.2874, 0.0769, 0.874], ["Ge", 0.2146, 0.8989, 0.8658], ["O", 0.6768, 0.9975, 0.7904], ["B", 0.5745, 0.189, 0.7065], ["O", 0.6073, 0.8604, 0.7097], ["Ge", 0.1207, 0.7678, 0.8028], ["B", 0.6311, 0.5865, 0.8073], ["Ge", 0.167, 0.6681, 0.9511], ["Ge", 0.7824, 0.1649, 0.8044], ["O", 0.9173, 0.4627, 0.7002], ["O", 0.7645, 0.3063, 0.7928], ["B", 0.6976, 0.9661, 0.6925], ["O", 0.756, 0.1423, 0.8399], ["O", 0.2317, 0.6262, 0.837], ["B", 0.0545, 0.3061, 0.8163], ["B", 0.7893, 0.1802, 0.7221], ["Ge", 0.9921, 0.5585, 0.7302], ["O", 0.9866, 0.0099, 0.758], ["O", 0.4928, 0.3711, 0.8639], ["O", 0.0727, 0.8874, 0.924], ["Ge", 0.619, 0.7888, 0.6484], ["O", 0.601, 0.2693, 0.6831], ["O", 0.52, 0.219, 0.9099], ["O", 0.1045, 0.9273, 0.6591], ["B", 0.1084, 0.5113, 0.844], ["O", 0.4982, 0.9962, 0.9611], ["O", 0.3455, 0.8576, 0.8735], ["O", 0.9556, 0.2005, 0.8007], ["O", 0.1527, 0.8205, 0.9637], ["O", 0.3169, 0.6788, 0.9641], ["O", 0.8933, 0.2386, 0.7416], ["Ge", 0.2059, 0.8445, 0.6544], ["Ge", 0.0727, 0.3357, 0.735], ["B", 0.0238, 0.3921, 0.8897], ["O", 0.0936, 0.9998, 0.9666], ["O", 0.3487, 0.4116, 0.914], ["Ge", 0.4633, 0.2083, 0.8757], ["B", 0.6112, 0.4914, 0.6249], ["O", 0.5137, 0.8444, 0.9149], ["B", 0.5334, 0.329, 0.6698], ["O", 0.7684, 0.8531, 0.7405], ["O", 0.5385, 0.7797, 0.7554], ["O", 0.5644, 0.1716, 0.8529], ["O", 0.3433, 0.5938, 0.8894], ["O", 0.4429, 0.0951, 0.7146], ["B", 0.2958, 0.2823, 0.7505], ["O", 0.2882, 0.1631, 0.7603], ["O", 0.8794, 0.6615, 0.913], ["O", 0.1309, 0.3777, 0.9007], ["O", 0.419, 0.3784, 0.7384], ["O", 0.6639, 0.4949, 0.93], ["Ge", 0.2747, 0.6039, 0.6448], ["Ge", 0.3404, 0.389, 0.9492], ["B", 0.273, 0.4637, 0.9008], ["O", 0.1845, 0.4373, 0.6592], ["Ge", 0.8255, 0.4862, 0.7888], ["O", 0.8676, 0.537, 0.7544], ["O", 0.1998, 0.9688, 0.7123], ["O", 0.9665, 0.495, 0.613], ["O", 0.1779, 0.3314, 0.9634], ["O", 0.1007, 0.7305, 0.7194], ["O", 0.9639, 0.6123, 0.8092], ["O", 0.6971, 0.9505, 0.6648], ["O", 0.5984, 0.4117, 0.6479], ["O", 0.1397, 0.0965, 0.809], ["B", 0.0004, 0.7786, 0.906], ["O", 0.8262, 0.5991, 0.6805], ["O", 0.7577, 0.1161, 0.9305], ["B", 0.3264, 0.003, 0.7009], ["O", 0.1078, 0.5055, 0.7422], ["O", 0.2646, 0.5837, 0.6099], ["O", 0.6827, 0.1082, 0.8855], ["O", 0.6855, 0.8859, 0.9622], ["O", 0.2904, 0.1583, 0.6159], ["B", 0.6827, 0.1599, 0.6159], ["O", 0.3953, 0.2587, 0.957], ["Ge", 0.1341, 0.0359, 0.776], ["O", 0.1844, 0.3044, 0.7551], ["Ge", 0.4473, 0.4492, 0.7057], ["O", 0.4792, 0.5311, 0.965], ["O", 0.6665, 0.2961, 0.9638], ["O", 0.1138, 0.8685, 0.7759], ["Ge", 0.353, 0.7505, 0.8989], ["O", 0.4956, 0.4886, 0.6145], ["O", 0.7914, 0.1376, 0.613], ["B", 0.7935, 0.6092, 0.936], ["O", 0.0146, 0.5252, 0.9623], ["O", 0.7932, 0.0928, 0.7029], ["O", 0.1921, 0.8731, 0.6165], ["O", 0.1843, 0.8805, 0.8307], ["O", 0.1786, 0.3169, 0.8242], ["O", 0.959, 0.835, 0.7249], ["B", 0.7164, 0.6241, 0.6809], ["O", 0.6775, 0.7216, 0.7982], ["B", 0.098, 0.9016, 0.9511], ["Ge", 0.1403, 0.0095, 0.6268], ["Ge", 0.5883, 0.8128, 0.7903], ["O", 0.6847, 0.507, 0.7971], ["O", 0.4422, 0.71, 0.6572], ["O", 0.4488, 0.7371, 0.8136], ["Ge", 0.5685, 0.3201, 0.9395], ["O", 0.706, 0.7026, 0.6605], ["O", 0.2513, 0.7308, 0.7931], ["O", 0.1708, 0.6758, 0.6568], ["O", 0.5444, 0.0659, 0.6132], ["O", 0.0961, 0.3099, 0.7002], ["B", 0.2031, 0.4165, 0.6861], ["O", 0.6419, 0.8055, 0.6138], ["O", 0.1929, 0.6982, 0.9163], ["O", 0.0486, 0.7928, 0.8796], ["O", 0.3455, 0.9514, 0.6762], ["O", 0.6823, 0.2074, 0.723], ["O", 0.3663, 0.2758, 0.8229], ["B", 0.8492, 0.4192, 0.6274], ["O", 0.5274, 0.5232, 0.8266], ["O", 0.3281, 0.5047, 0.6994], ["O", 0.4144, 0.3194, 0.6812], ["O", 0.8377, 0.6719, 0.9609], ["O", 0.892, 0.3077, 0.8992], ["B", 0.6677, 0.1426, 0.8592], ["B", 0.2286, 0.2283, 0.8183], ["B", 0.7805, 0.1773, 0.9052], ["O", 0.9897, 0.9908, 0.613], ["Ge", 0.608, 0.9578, 0.9417], ["B", 0.9071, 0.9003, 0.7409], ["O", 0.7212, 0.3075, 0.6143]]}, "definitions": "The barrier for holes is the channel's valence edge less the insulator's, and that for electrons is the insulator's conduction edge less the channel's. By our own rule, the glass's valence edge passes over one filled level for every 20 anions, which in oxides usually puts it 0.2 to 0.7 eV under the highest, and with nitrogen can put it further. Its conduction edge passes over up to as many empty levels that are spread over fewer than ten atoms.", "run_times": ["r²SCAN and HSE06 on the channel's crystal (4 atoms): 11 s on 16 vCPUs (Intel Xeon).", "melt, quench and vibrations of the glass with PET-MAD, 6 runs (127 atoms): 1,217 to 2,558 s each on 4 vCPUs (AMD EPYC, Intel Xeon).", "r²SCAN relaxation of the glass in the DFT code, 6 runs (127 atoms): 387 to 857 s each on 16 vCPUs (Intel Xeon).", "levels of the glass in the DFT code, once with HSE06 and twice with dielectric-dependent PBE0, 6 runs (127 atoms): 443 to 646 s each on 16 vCPUs (Intel Xeon).", "melt and quench of the insulator on the channel with PET-MAD, 10 runs (304 atoms): 1,016 to 1,918 s each on 16 vCPUs (AMD EPYC).", "r²SCAN relaxation of the stack in the DFT code, 10 runs (394 atoms): 383 to 2,064 s each on 16 vCPUs (Intel Xeon)."]}